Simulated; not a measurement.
{"formula": "Sc4Ru5Ga", "space_group": "P4/mmm", "property": "orbital make-up of the electronic states", "method": {"name": "r²SCAN, with Löwdin's projections of the states", "program": "our DFT code", "known_error": "In our tests on 61 crystals, our DFT code and VASP agreed within 0.05 eV on a centre and 1 point on a share nine times in ten, but another choice of orbitals often changes a share by 10 to 60% of itself, and typically moves a centre by 0.1 eV, or by 0.3 for an early metal's d and 0.7 for a metal's p."}, "notes": ["Our DFT code projects the states on free atoms' orbitals, made orthogonal by Löwdin's method, and our own script averages over energy, so counts and shares are approximate.", "A shell's centre is the mean energy of the middle 80% of its filled states, over all its element's atoms, and its marks are the means around their 10% and 90% points. Its count includes its share of the bonds, so a formally empty shell has one too.", "Energies are from the Fermi level, and states are counted down to −12 eV, or −17 for Sc 3d, Ga 4s and Ga 4p. A shell may have gaps between its marks, so its centre is a mean and needn't be a level. Weight in a distant band can pull a mark far out, and the centre too.", "Densities of states are of both spins, and are converged to about 5%, except beside narrow peaks and in dips. Those at the Fermi level are averaged over about 0.1 eV, so beside a steep edge they take in its tail.", "The rest of the states lies in shells that aren't named, such as most elements' outer s, or in no orbital, as between the atoms. Most metals' empty p shells aren't projected on, so their neighbours' counts and shares take in part of that weight.", "The d shell of Sc is wide enough to take in part of the neighbours' states, so its weight in the filled states and at the Fermi level can be too high."], "values": {"filled_shells": {"Sc 3d": {"electrons_per_atom": 1.8, "centre_eV": -1.84, "lower_mark_eV": -3.3, "upper_mark_eV": -0.5}, "Ru 4d": {"electrons_per_atom": 7.5, "centre_eV": -1.74, "lower_mark_eV": -3.3, "upper_mark_eV": -0.4}, "Ga 4s": {"electrons_per_atom": 1.1, "centre_eV": -7.03, "lower_mark_eV": -8.8, "upper_mark_eV": -3.1}, "Ga 4p": {"electrons_per_atom": 2.1, "centre_eV": -3.32, "lower_mark_eV": -6.3, "upper_mark_eV": -0.8}}, "states_at_the_fermi_level_per_eV_per_atom": 0.83, "mean_states_per_eV_per_atom_in_ranges_from_the_fermi_level": {"−1.5 to 0 eV": 1.42, "−0.3 to 0 eV": 1.07, "0 to 0.3 eV": 0.61, "0 to 1.5 eV": 0.33}, "shares_at_the_fermi_level_percent": {"Ru 4d": 69, "Sc 3d": 16, "Ga 4p": 2, "the rest": 13}, "states_at_the_fermi_level_per_eV_per_atom_of_its_element": {"Sc 3d": 0.32, "Ru 4d": 1.15, "Ga 4s": 0.024, "Ga 4p": 0.16}}, "structure": {"cell": {"a": 3.174, "c": 15.623}, "sites": [["Sc", "2g", 0, 0, 0.1026], ["Sc", "2g", 0, 0, 0.3079], ["Ru", "1c", 0.5, 0.5, 0], ["Ru", "2h", 0.5, 0.5, 0.2053], ["Ru", "2h", 0.5, 0.5, 0.4118], ["Ga", "1b", 0, 0, 0.5]], "relaxed_in": "r²SCAN", "starting_structure": "a calculated one from the Alexandria database"}, "ground_state": {"method": "r²SCAN", "program": "our DFT code", "energy_above_hull_meV_per_atom": 31, "magnetic_order": "none"}, "notes_on_the_results": {"notes": ["Within 1.5 eV of the Fermi level the density of states, per eV and atom and averaged over about 0.1 eV, is highest (1.69) at −1.45 eV. Within 1.5 eV of the Fermi level it is lowest (0.11) at +1.40 eV."]}, "run_times": {"this_property": ["Our DFT code, r²SCAN single point with density of states (10 atoms, 363 k-points, 2,205-point k-mesh for the density of states): 18 s on 16 vCPUs (AMD EPYC)."]}}